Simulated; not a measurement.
{"formula": "CsGdO2", "space_group": "R-3m", "property": "refractive index and optical absorption", "method": {"name": "r²SCAN by independent particles, moved to HSE06's gap, without excitons, local fields, phonons or spin–orbit coupling", "program": "dft", "known_error": "We have no test on magnets, and in our tests on 54 other crystals with direct gaps over 1.2 eV, it missed the refractive index measured below the gap by 3% on average."}, "notes": ["In a magnet one shift for all transitions is crude, and those within an ion's own shell, which colour many such crystals, are missing. r²SCAN misplaces the f levels of Gd, so the transitions from or to them are unreliable.", "The onsets share the error of HSE06's gap. In our tests on 150 semiconductors to which it gave 1 to 4 eV, HSE06 missed the measured gap by 0.3 eV on average, and was up to about 1 eV too narrow in ionic ones.", "The remaining notes are on the crystal's structure and ground state.", "The gap in r²SCAN is typically 20 to 30% too narrow, by our tests.", "r²SCAN can choose the wrong magnetic order, or give one to a crystal that really has none."], "caution": "Some of these results are doubtful; see the notes after them.", "values": {"refractive_index_at_long_wavelengths": 1.93, "electronic_permittivity": 3.74, "refractive_index_at_589_nm": 1.97, "refractive_index_at_589_nm_by_polarisation": {"across c": 1.99, "along c": 1.93}, "birefringence_at_long_wavelengths": 0.058, "birefringence_at_589_nm": 0.061, "abbe_number": 36, "onset_of_direct_absorption_at_1_per_μm_eV": 4.14, "onset_above_band_gap_eV": 0.19, "onset_of_direct_absorption_at_10_per_μm_eV": 5.77, "direct_absorption_at_589_nm_per_μm": 0, "efficiency_of_an_ideal_solar_cell_0.5_μm_thick_by_direct_absorption_percent": 0.0}, "structure": {"cell": {"a": 3.588, "c": 20.594}, "sites": [["Cs", "3a", 0, 0, 0], ["Gd", "3b", 0, 0, 0.5], ["O", "6c", 0, 0, 0.2221]], "relaxed_in": "r²SCAN", "starting_structure": "a calculated one from the Alexandria database"}, "ground_state": {"method": "r²SCAN", "program": "dft", "energy_above_hull_meV_per_atom": 0, "magnetic_order": "antiferromagnetic"}, "notes_on_the_results": {"notes": ["Every transition is moved up by 1.02 eV, which makes the least direct gap 4.03 eV, as in HSE06. The band gap in HSE06 is 3.95 eV, and without phonons nothing is absorbed between the two.", "The transition across r²SCAN's least direct gap is weak: its Kane energy 2|p|²/m is 0.42 eV, as a mean over polarisations (0.29 across c and 0.67 along c). That is summed over the 2 transitions within about 0.03 eV of the lowest. The first transition at that point whose mean Kane energy is 1 eV or more lies 2.81 eV higher.", "Some polarisation reaches 1 per μm at 4.09 eV, and at 4.27 eV all of them do, a spread of 0.18 eV. By axis, it is first reached at 4.22 eV across c and 4.11 eV along c.", "Up to 11 eV, the mean ε₂, smoothed by 0.1 eV, has a peak of 4.8 at 8.8 eV.", "The order of its spins splits polarisations that the given structure makes alike, so the spread of the onsets is unsure, and the birefringence may owe something to that order."]}, "run_times": {"this_property": ["HSE06 single point with band energies (8 atoms, 48 k-points, bands at 1 k-point, spin-polarised): 30 s on 16 vCPUs (Intel Xeon).", "r²SCAN single point with independent-particle optics (8 atoms, 392 k-points, 94 bands, k·p interpolation between the k-points, spin-polarised): 90 s on 16 vCPUs (Intel Xeon).", "r²SCAN single point with independent-particle optics (8 atoms, 392 k-points, 1 k-point for the optics, 39 empty bands, spin-polarised): 46 s on 16 vCPUs (Intel Xeon).", "Together these used 44 vCPU-minutes."]}}